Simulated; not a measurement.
{"formula": "Mn2Ti3Nb(PO4)6", "space_group": "R3", "property": "magnetic ground state among collinear orders", "method": {"name": "r²SCAN+U (U = 1.7 eV on Mn and 1.4 eV on Ti)", "program": "dft", "known_error": "On oxides and halides with a U in our tests, it told rightly whether a magnet has a net moment or is an antiferromagnet in 158 of 184, missed measured ordered moments by 0.3 μB on average, and gave an order to 10 of 11 that really have none. Its competing phases and elements may have used any of our builds. Put on one zero, their energies agreed within 0.13 meV per atom in nine of ten, but about one magnetic run in fifty ended in another state."}, "notes": ["The moments are spins alone, and a site's is that within a sphere whose radius is about 0.4 of its atom's shortest bond.", "A label such as Mn1 counts that element's sites, in the structure's order.", "In our tests on oxides, the gap in r²SCAN with a U missed measured ones by 0.5 eV on average, and was about as often too wide as too narrow."], "caution": "Some of these results are doubtful; see the notes after them.", "values": {"magnetic_order": "antiferromagnetic", "kind_of_order_is_decided_in_this_method": false, "net_moment_μB_per_formula_unit": 0.0, "site_moments_μB": {"Mn1": [4.3, -4.3], "Mn2": [4.35, -4.35], "Ti1": [0.68, -0.68], "Ti2": [0.7, -0.7], "Ti3": [0.64, -0.64], "Nb": [0.05, -0.05]}, "list_of_orders": [{"order": "the ground state's order (spins opposed in all of the Mn1–Ti1 pairs at 3.00 Å, all of the Ti1–Ti2 pairs at 4.40 Å and all of the Mn1–Ti2 pairs at 5.04 Å)", "energy_meV_per_magnetic_atom": -23}, {"order": "spins opposed in all of the Mn1–Ti1 pairs at 3.00 Å, all of the Ti1–Ti2 pairs at 4.40 Å and 1/3 of the Mn1–Ti2 pairs at 5.04 Å", "energy_meV_per_magnetic_atom": -23}, {"order": "spins opposed in all of the Mn1–Ti1 pairs at 3.00 Å, all of the Ti1–Ti2 pairs at 4.40 Å and 2/3 of the Mn1–Ti2 pairs at 5.04 Å", "energy_meV_per_magnetic_atom": -22}, {"order": "Mn opposed to Ti (spins opposed in all of the Mn1–Ti1 pairs at 3.00 Å, none of the Ti1–Ti2 pairs at 4.40 Å and all of the Mn1–Ti2 pairs at 5.04 Å)", "energy_meV_per_magnetic_atom": -19.9}, {"order": "parallel spins", "energy_meV_per_magnetic_atom": 0}]}, "structure": {"cell": {"a": 8.719, "c": 20.943}, "sites": [["Mn", "3a", 0, 0, 0.0045], ["Mn", "3a", 0, 0, 0.4995], ["Ti", "3a", 0, 0, 0.1444], ["Ti", "3a", 0, 0, 0.3555], ["Ti", "3a", 0, 0, 0.6414], ["Nb", "3a", 0, 0, 0.8546], ["P", "9b", -0.0012, 0.7037, 0.7467], ["P", "9b", 0.0001, 0.2935, 0.2494], ["O", "9b", -0.0105, 0.1927, 0.1893], ["O", "9b", 0.0066, 0.8158, 0.8066], ["O", "9b", -0.0054, 0.1979, 0.3104], ["O", "9b", 0.0242, 0.8343, 0.4232], ["O", "9b", 0.0129, 0.1801, 0.9197], ["O", "9b", 0.1387, 0.6714, 0.3544], ["O", "9b", 0.164, 0.6843, 0.744], ["O", "9b", 0.1636, 0.48, 0.2432]], "relaxed_in": "r²SCAN+U (U = 1.7 eV on Mn and 1.4 eV on Ti)", "starting_structure": "a calculated one from the Materials Project"}, "ground_state": {"method": "r²SCAN+U", "program": "dft", "energy_above_hull_meV_per_atom": 17}, "notes_on_the_results": {"notes": ["By their coarse meshes of k-points, the list's energies can be several meV off.", "The magnetic order is undecided, since the lowest states are too close to rank with confidence. One of them has a net moment of 1.0 μB per formula unit, and the values are for another. Spins are opposed in all of the Mn1–Ti1 pairs at 2.93 Å and in all of the Mn2–Ti3 pairs at 2.97 Å.", "This is the lowest state found from 16 collinear starts. The list's distances and energies, per Mn or Ti atom, are from rougher runs with fewer k-points, on the structure relaxed from parallel spins. With the two compared states relaxed and with the full k-points, this state lies 27 meV per Mn or Ti atom below parallel spins. The list leaves out further states, from −22 up.", "The electrons with a U may settle in several states, and this is the lowest that a search found in this cell."]}}